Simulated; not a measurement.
{"formula": "Sr3HfV2O9", "space_group": "C2", "property": "refractive index and optical absorption", "method": {"name": "r²SCAN+U by independent particles, moved to HSE06's gap, without excitons, local fields, phonons or spin–orbit coupling", "program": "dft", "known_error": "We have no test on magnets, and in our tests on 54 other crystals with direct gaps over 1.2 eV, it missed the refractive index measured below the gap by 3% on average."}, "notes": ["HSE06 can hold up moments and open a false gap in a compound that is really a metal, as many with one d electron or a mixed valence are.", "The onsets share the error of HSE06's gap. In our tests on seven magnetic oxides of Ti or V, HSE06's gap was 0.9 to 2.2 eV wider than the measured one.", "The remaining notes are on the crystal's structure and ground state.", "r²SCAN+U can choose the wrong magnetic order, or give one to a crystal that really has none.", "A U can give moments to a compound with one d electron that really has none, as it does the metal SrVO₃, and VO₂, whose ions really pair.", "With a U, an order of the d orbitals can distort a crystal far more than it really does."], "caution": "Some of these results are doubtful; see the notes after them.", "structure": {"cell": {"a": 9.714, "b": 5.549, "c": 6.838, "beta": 90.98}, "sites": [["Sr", "2a", 0, 0, 0], ["Sr", "4c", 0.1658, 0.5008, 0.3278], ["Hf", "2b", 0, 0.0014, 0.5], ["V", "4c", 0.1664, 0.5032, 0.8401], ["O", "2a", 0, 0.4882, 0], ["O", "4c", 0.0863, 0.7483, 0.6791], ["O", "4c", 0.0892, 0.2658, 0.6732], ["O", "4c", 0.1697, 0.0034, 0.3262], ["O", "4c", 0.2499, 0.718, 0.0044]], "relaxed_in": "r²SCAN+U (U = 1 eV on V)", "starting_structure": "a calculated one from the Alexandria database"}, "values": {"refractive_index_at_long_wavelengths": 2.2, "electronic_permittivity": 4.86, "refractive_index_at_589_nm": 2.33, "refractive_index_at_589_nm_by_polarisation": {"at 25° from a": 2.27, "along b": 2.34, "at 26° from c": 2.37}, "birefringence_at_long_wavelengths": 0.072, "birefringence_at_589_nm": 0.099, "abbe_number": null, "onset_of_direct_absorption_at_1_per_μm_eV": 2.95, "onset_above_band_gap_eV": 0.72, "onset_of_direct_absorption_at_10_per_μm_eV": 3.0, "direct_absorption_at_589_nm_per_μm": 0, "efficiency_of_an_ideal_solar_cell_0.5_μm_thick_by_direct_absorption_percent": 3.8}, "ground_state": {"method": "r²SCAN+U", "program": "dft", "energy_above_hull_meV_per_atom": 19, "magnetic_order": "antiferromagnetic"}, "notes_on_the_results": {"notes": ["Every transition is moved up by 1.49 eV, which makes the least direct gap 2.32 eV, as in HSE06. The band gap in HSE06 is 2.22 eV, and without phonons nothing is absorbed between the two.", "The transition across r²SCAN+U's least direct gap is forbidden or nearly so: its Kane energy 2|p|²/m is under 0.01 eV. The first transition at that point whose mean Kane energy is 1 eV or more lies 3.06 eV higher.", "Direct absorption that is under 1 per μm, but can still matter in a thick piece, begins at the least direct gap of 2.32 eV.", "The polarisations' onsets lie close together: their spread, from where one reaches 1 per μm to where all do, is 0.04 eV.", "Up to 9 eV, the mean ε₂, smoothed, has peaks of 4.9 at 3.1 eV, 1.8 at 3.8 eV, 4.2 at 5.0 eV and 5.1 at 6.9 eV.", "The mean index rises by 0.1482 from 656 to 486 nm, for an Abbe number of 9.0, which doesn't count, since the crystal absorbs at or near those wavelengths.", "Sunlight (AM1.5G) offers 10.2 mA/cm² above the band gap of 2.22 eV, of which a film 500 nm thick on a mirror, with no reflection at its front, absorbs 2.2 by direct transitions. With only the radiative loss of a perfect absorber with that gap, a film's efficiency would be 3.8%. That is as uncertain as the absorption near the edge.", "The shift exceeds the gap that it corrects, so the strength of the absorption near the edge is uncertain. Where that absorption is strong, the index is uncertain too, even at long wavelengths. In a magnet one shift for all transitions is crude, and those within an ion's own shell, which colour many such crystals, are missing.", "The remaining notes are on the crystal's structure and ground state.", "The crystal's relaxation began in space group P-3m1 with 15 atoms in the primitive cell, and didn't keep that symmetry."]}, "run_times": {"this_property": ["HSE06 single point with band energies (30 atoms, 18 k-points, bands at 8 k-points, spin-polarised): 4.4 min on 16 vCPUs (AMD EPYC).", "r²SCAN+U single point with independent-particle optics, 2 runs (30 atoms, 120 k-points, spin-polarised): 3.2 min (1 k-point for the optics, 98 empty bands) and 72 min (143 empty bands) on 16 vCPUs (AMD EPYC).", "Together these used 21 vCPU-hours."]}}